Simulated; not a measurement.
{"formula": "Ca5Sb3", "space_group": "P6_3/mcm", "property": "pair of antisites", "of": {"defect": "Ca and Sb on each other's sites", "charge": 0}, "method": {"name": "r²SCAN+rVV10 supercell, relaxed in a fixed cell", "program": "dft", "known_error": "It wasn't checked against measurement; in our tests larger cells changed it by up to 0.52 eV, and may change it by more where the two atoms aren't neighbours or leave their sites."}, "notes": ["An element's sites are numbered in the order in which the structure lists them.", "The values leave out spin–orbit coupling.", "The remaining notes are on the crystal's structure and ground state.", "A real form can lie above another if it is made at high pressure or temperature. DFT can also misrank two forms, as r²SCAN puts rutile above anatase, and hcp Co above bcc."], "caution": "The crystal's structure or ground state is in some doubt; see the notes after the results.", "values": {"energy_to_exchange_two_nearby_atoms_eV": null}, "structure": {"cell": {"a": 9.012, "c": 6.939}, "sites": [["Ca", "4d", "1/3", "2/3", 0], ["Ca", "6g", 0.2519, 0, 0.25], ["Sb", "6g", 0.6114, 0, 0.25]], "relaxed_in": "r²SCAN+rVV10", "starting_structure": "a measured one from the Crystallography Open Database"}, "ground_state": {"method": "r²SCAN+rVV10", "program": "dft", "energy_above_hull_meV_per_atom": 9, "magnetic_order": "ferromagnetic", "kind_of_order_is_decided_in_this_method": false}, "notes_on_the_results": {"notes": ["Its energy isn't settled. Of the 18 atoms over 5.2 Å away, it moves 1 by more than the 0.5 Å that is allowed. The largest such move is Ca's 0.51 Å, so the supercell may be too small for it, or the crystal unstable. In a supercell of 48 atoms that repeats every 11.4 Å, the calculation gave 6.78 eV for the exchange of Ca1–Sb (5.90 Å). The cell's net moment changed by +0.40 μB. A lone swap's energy in this crystal may be very different, so nothing here counts as a value. A learned potential (PET-OMat) gave DFT its first guess. Ca2–Sb (3.08 Å), Ca2–Sb (3.24 Å), Ca1–Sb (3.28 Å) and Ca2–Sb (3.68 Å) don't count, since on relaxing one of the two atoms goes back to its own site. But the exchange of Ca2–Sb (3.08 Å) then leaves another defect, with an atom of Sb 3.5 Å from the nearest Sb site. That takes only about 2.3 eV, on the relaxation's k-points and with no further check, so the crystal may disorder more easily than its swap suggests.", "The remaining notes are on the crystal's structure and ground state.", "The crystal lies 9 meV per atom above another structure of this formula, one from the Materials Project in space group Pnma.", "The magnetic order is undecided, since a rougher run with opposed spins, which are slight within the atomic spheres, ended near or below parallel spins and wasn't followed up. DFT often gives a metal weak moments that the real one lacks, so this one's may not be real.", "The ground state's bands, in r²SCAN+rVV10, touch or overlap only slightly, and that functional can close a real gap."]}, "run_times": {"this_property": ["The learned potential PET-OMat, relaxations of a supercell with an antisite pair, 2 runs (48 atoms, 3 defect positions): 39 to 47 s each on 16 vCPUs (AMD EPYC).", "r²SCAN+rVV10 relaxation in a fixed cell, 7 runs (48 atoms, 3×3×3 k-mesh, spin-polarised): from 8.4 min (16 steps) to 27 min (37 steps) on 16 vCPUs (AMD EPYC), summing to 1.9 h.", "r²SCAN+rVV10 single point, 3 runs (spin-polarised): from 14 s (16 atoms, 81 k-points) to 9.5 min (48 atoms, 108 k-points) on 16 vCPUs (AMD EPYC), summing to 10 min.", "Together these used 34 vCPU-hours.", "Its runs, timed or not, include those on the perfect crystal."]}}